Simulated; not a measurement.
{"material": "amorphous BaO on Si", "family": "amorphous insulators on silicon, germanium and other cubic channels", "design": {"channel": "Si", "host": "Ba", "guest": null, "share": 0.3, "nitrogen": 0}, "what": "one periodic stack of amorphous BaO and Si(001), with two interfaces", "formula": "Ba49O65Si88", "method": "A stack is periodic, with two abrupt interfaces on Si(001), and has no native oxide, interlayer, hydrogen or fixed charge. The insulator has just enough extra anions to take the electrons of the faces' cut bonds. The insulator was melted and quenched between the faces by the learned potential PET-MAD, with every mass set to 25 u, under restraints that keep the channel whole, its back bonds free of anions, the anions apart and the film unpolarised. Then r²SCAN relaxed it for up to about eight steps at one k-point, with the channel's inner planes held, and lined up the two sides by the potentials at their atoms. The insulator's edges are medians over 6 cells of the glass alone, which PET-MAD quenched and r²SCAN relaxed. They are from PBE0 with 1/ε∞ of exact exchange, in one snapshot of PET-MAD's zero-point and 300 K vibrations. The channel's edges are HSE06's at r²SCAN's lattice, with the valence edge raised as spin–orbit coupling raises r²SCAN's. The code is our DFT code, but for the channel's lattice and spin–orbit shift and the glass's ε∞, which are VASP's.", "check_against_measurements": {"summary": "This method failed its check, against internal photoemission from one group on 12 channels and photoemission from seven groups on silicon. Between channels, a change in the insulator's conduction edge over the channel's valence edge was 0.68 eV off (root mean square), where 0.5 was allowed and predicting no change gives 0.70. A change of insulator was 0.69 eV off for electrons, against 0.64, and 0.87 for holes, against 0.92. Without silica, both were about twice as far off as predicting no change. Against internal photoemission, the conduction edges of insulators other than silica lay 0.5 eV too low on silicon, on average, and 0.5 eV too high on germanium. Barriers for holes were 0.7 eV too high on average, and Al₂O₃'s and HfO₂'s on silicon 0.9 to 2.3 eV too high. Nine of the alloy channels weren't compared, SiGe among them. The channel's gap, which the barrier for electrons subtracts, is unchecked, as are the density, the permittivity and the bonds.", "properties": {}}, "caveats": ["The potential feels no long-range field, and it sets where the ions near the interface end up, and so the interface's dipole. Melting eight pairs again in r²SCAN moved their mean barriers by up to 0.7 eV, and the standard errors leave that out.", "A stack has a gap if r²SCAN gives it over 0.3 eV at its one k-point. The others are averaged in, and the mean is unsound if they are the majority.", "By our own rule, a cell is partly crystallised if its cations' strongest Bragg peak is over half a perfect crystal's. Glassy ones have 0.15 to 0.4 of it, and some lie between.", "The hybrid's gaps of these glasses can miss those of real films by about 2 eV either way. Silica's is 9.9 eV against a measured 8.9 (Afanas'ev and Stesmans, 2000)."], "this_stack": {"electron_barrier_ev": 0.694, "hole_barrier_ev": 1.885, "r2scan_gap_at_one_k_point_ev": 0.841}, "mean_of_all_stacks": {"electron_barrier_ev": null, "hole_barrier_ev": null, "percent_with_a_gap": 40.0}, "partly_crystallised": false, "strongest_bragg_peak_of_the_cations": 0.265, "mean_atom_of_the_channel_faces": {"bonds_to_insulator_anions": 2.0, "bonds_to_insulator_cations": 0.0, "bonds_along_the_face": 0.0, "share_with_under_four_bonds": 0.0}, "largest_force_left_ev_angstrom": 0.177, "quench_ps": 14.1, "structure_from_learned_potential": {"lattice_angstrom": [[10.88, 0.0, 0.0], [0.0, 10.88, 0.0], [0.0, 0.0, 38.946]], "sites_fractional": [["Si", 0.0041, 0.0298, 0.3481], ["Si", 0.2344, 0.217, 0.3514], ["Si", 0.0269, 0.5091, 0.3458], ["Si", 0.2321, 0.7301, 0.3525], ["Si", 0.5231, 0.0191, 0.3495], ["Si", 0.7307, 0.2368, 0.3492], ["Si", 0.5126, 0.5287, 0.3496], ["Si", 0.737, 0.7235, 0.3506], ["Si", 0.1398, 0.3692, 0.314], ["Si", 0.3755, 0.1183, 0.3149], ["Si", 0.1202, 0.876, 0.3177], ["Si", 0.3747, 0.6343, 0.3145], ["Si", 0.618, 0.3783, 0.3157], ["Si", 0.8728, 0.1364, 0.3123], ["Si", 0.6324, 0.8739, 0.3162], ["Si", 0.8753, 0.6179, 0.3143], ["Si", 0.004, 0.2556, 0.2788], ["Si", 0.2477, 0.9952, 0.2804], ["Si", 0.9988, 0.7508, 0.2805], ["Si", 0.256, 0.502, 0.2793], ["Si", 0.4965, 0.2504, 0.2801], ["Si", 0.752, 0.0002, 0.2796], ["Si", 0.5028, 0.7556, 0.2799], ["Si", 0.7479, 0.4963, 0.2796], ["Si", 0.125, 0.125, 0.2444], ["Si", 0.375, 0.375, 0.2444], ["Si", 0.125, 0.625, 0.2444], ["Si", 0.375, 0.875, 0.2444], ["Si", 0.625, 0.125, 0.2444], ["Si", 0.875, 0.375, 0.2444], ["Si", 0.625, 0.625, 0.2444], ["Si", 0.875, 0.875, 0.2444], ["Si", 0.0, 0.0, 0.2095], ["Si", 0.25, 0.25, 0.2095], ["Si", 0.0, 0.5, 0.2095], ["Si", 0.25, 0.75, 0.2095], ["Si", 0.5, 0.0, 0.2095], ["Si", 0.75, 0.25, 0.2095], ["Si", 0.5, 0.5, 0.2095], ["Si", 0.75, 0.75, 0.2095], ["Si", 0.125, 0.375, 0.1746], ["Si", 0.375, 0.125, 0.1746], ["Si", 0.125, 0.875, 0.1746], ["Si", 0.375, 0.625, 0.1746], ["Si", 0.625, 0.375, 0.1746], ["Si", 0.875, 0.125, 0.1746], ["Si", 0.625, 0.875, 0.1746], ["Si", 0.875, 0.625, 0.1746], ["Si", 0.0, 0.25, 0.1397], ["Si", 0.25, 0.0, 0.1397], ["Si", 0.0, 0.75, 0.1397], ["Si", 0.25, 0.5, 0.1397], ["Si", 0.5, 0.25, 0.1397], ["Si", 0.75, 0.0, 0.1397], ["Si", 0.5, 0.75, 0.1397], ["Si", 0.75, 0.5, 0.1397], ["Si", 0.125, 0.125, 0.1048], ["Si", 0.375, 0.375, 0.1048], ["Si", 0.125, 0.625, 0.1048], ["Si", 0.375, 0.875, 0.1048], ["Si", 0.625, 0.125, 0.1048], ["Si", 0.875, 0.375, 0.1048], ["Si", 0.625, 0.625, 0.1048], ["Si", 0.875, 0.875, 0.1048], ["Si", 0.0036, 0.0006, 0.0691], ["Si", 0.2464, 0.2505, 0.0707], ["Si", 0.9996, 0.5036, 0.0698], ["Si", 0.2509, 0.7487, 0.0681], ["Si", 0.5013, 0.0004, 0.0698], ["Si", 0.7513, 0.2483, 0.0693], ["Si", 0.5015, 0.5023, 0.0686], ["Si", 0.7488, 0.7504, 0.069], ["Si", 0.1273, 0.3798, 0.0358], ["Si", 0.3708, 0.1252, 0.0367], ["Si", 0.1285, 0.8781, 0.0325], ["Si", 0.3794, 0.6278, 0.0314], ["Si", 0.6284, 0.375, 0.0341], ["Si", 0.8844, 0.1303, 0.0338], ["Si", 0.6291, 0.8813, 0.0334], ["Si", 0.8756, 0.6269, 0.0337], ["Si", 0.9916, 0.2775, 0.999], ["Si", 0.2742, 0.989, 0.9978], ["Si", 0.9819, 0.7709, 0.9989], ["Si", 0.2693, 0.4763, 0.9992], ["Si", 0.478, 0.2648, 0.0032], ["Si", 0.7751, 0.9918, 0.9994], ["Si", 0.49, 0.776, 0.9972], ["Si", 0.7725, 0.4801, 0.999], ["O", 0.1919, 0.0933, 0.7952], ["O", 0.9136, 0.546, 0.5451], ["Ba", 0.7583, 0.2353, 0.7624], ["O", 0.2699, 0.7603, 0.3917], ["O", 0.1067, 0.481, 0.6113], ["Ba", 0.0369, 0.2141, 0.8423], ["O", 0.0406, 0.9907, 0.8787], ["Ba", 0.4917, 0.1386, 0.6791], ["Ba", 0.8802, 0.1844, 0.6742], ["O", 0.2924, 0.0977, 0.639], ["O", 0.4822, 0.1487, 0.5547], ["O", 0.4597, 0.1775, 0.4667], ["O", 0.7975, 0.4367, 0.6268], ["O", 0.7686, 0.2879, 0.3866], ["Ba", 0.4642, 0.6535, 0.4393], ["O", 0.5698, 0.2114, 0.8017], ["O", 0.4832, 0.9747, 0.3871], ["O", 0.6288, 0.1267, 0.3589], ["O", 0.3816, 0.883, 0.9902], ["Ba", 0.6917, 0.1067, 0.851], ["Ba", 0.7248, 0.59, 0.5865], ["O", 0.8799, 0.3761, 0.9887], ["Ba", 0.4484, 0.3497, 0.8369], ["O", 0.593, 0.8285, 0.4638], ["O", 0.0491, 0.2429, 0.9621], ["Ba", 0.0357, 0.8222, 0.4149], ["Ba", 0.1701, 0.5583, 0.8394], ["O", 0.8461, 0.1522, 0.6051], ["Ba", 0.255, 0.7272, 0.9408], ["Ba", 0.4186, 0.0441, 0.7764], ["O", 0.4089, 0.9492, 0.7158], ["Ba", 0.2253, 0.904, 0.8418], ["Ba", 0.1963, 0.9471, 0.6859], ["O", 0.5145, 0.2007, 0.9677], ["O", 0.0591, 0.7753, 0.8093], ["Ba", 0.9535, 0.9727, 0.4998], ["O", 0.9518, 0.4176, 0.4593], ["Ba", 0.4376, 0.3421, 0.5127], ["O", 0.1282, 0.7177, 0.7023], ["O", 0.634, 0.4123, 0.5476], ["Ba", 0.3142, 0.0412, 0.431], ["Ba", 0.7709, 0.3454, 0.4966], ["Ba", 0.0155, 0.9777, 0.7683], ["O", 0.453, 0.8594, 0.8142], ["O", 0.4483, 0.488, 0.3851], ["Ba", 0.5321, 0.9992, 0.9338], ["Ba", 0.7436, 0.6979, 0.4996], ["O", 0.293, 0.5235, 0.468], ["Ba", 0.9681, 0.203, 0.4236], ["Ba", 0.0565, 0.6756, 0.5828], ["O", 0.5752, 0.9737, 0.6343], ["O", 0.8743, 0.8775, 0.9899], ["Ba", 0.3976, 0.9907, 0.5939], ["Ba", 0.2728, 0.3342, 0.637], ["Ba", 0.2192, 0.4649, 0.4101], ["Ba", 0.6889, 0.3012, 0.9305], ["O", 0.1724, 0.375, 0.8819], ["Ba", 0.0042, 0.462, 0.9232], ["Ba", 0.6264, 0.2627, 0.5986], ["Ba", 0.0022, 0.0263, 0.9389], ["Ba", 0.5962, 0.0241, 0.5048], ["Ba", 0.7795, 0.9359, 0.6005], ["O", 0.7435, 0.045, 0.9618], ["Ba", 0.9947, 0.5466, 0.6679], ["O", 0.8307, 0.2941, 0.8793], ["O", 0.5027, 0.3571, 0.6522], ["Ba", 0.0571, 0.623, 0.7606], ["O", 0.9279, 0.9986, 0.3823], ["O", 0.1237, 0.6215, 0.358], ["O", 0.8657, 0.0921, 0.8044], ["O", 0.6801, 0.8938, 0.8892], ["Ba", 0.6715, 0.4669, 0.6842], ["O", 0.5098, 0.2249, 0.8908], ["Ba", 0.1032, 0.3038, 0.7427], ["O", 0.278, 0.5616, 0.7725], ["O", 0.3753, 0.3704, 0.9912], ["Ba", 0.8949, 0.8395, 0.853], ["O", 0.7269, 0.5208, 0.9615], ["O", 0.5644, 0.6483, 0.7123], ["O", 0.996, 0.4422, 0.3816], ["O", 0.2888, 0.2489, 0.3892], ["O", 0.9442, 0.7539, 0.4714], ["O", 0.8915, 0.7287, 0.6178], ["O", 0.1869, 0.4143, 0.6918], ["O", 0.2152, 0.5067, 0.9617], ["Ba", 0.4854, 0.6649, 0.777], ["Ba", 0.6122, 0.8667, 0.6952], ["Ba", 0.521, 0.7343, 0.8654], ["Ba", 0.2969, 0.2705, 0.9288], ["O", 0.1167, 0.1247, 0.3608], ["O", 0.761, 0.881, 0.5368], ["O", 0.7986, 0.7568, 0.3871], ["O", 0.0204, 0.7291, 0.9606], ["O", 0.8841, 0.3826, 0.7127], ["Ba", 0.9504, 0.3437, 0.5841], ["Ba", 0.3214, 0.5918, 0.7045], ["Ba", 0.8075, 0.5197, 0.4135], ["O", 0.2388, 0.0307, 0.9592], ["O", 0.5732, 0.5457, 0.8292], ["O", 0.8896, 0.6259, 0.8843], ["O", 0.6991, 0.1119, 0.7102], ["O", 0.6311, 0.4654, 0.4562], ["O", 0.0948, 0.0145, 0.4487], ["Ba", 0.8064, 0.4778, 0.8392], ["O", 0.0015, 0.4276, 0.8029], ["Ba", 0.5394, 0.2927, 0.4161], ["O", 0.5311, 0.7503, 0.958], ["Ba", 0.7051, 0.9538, 0.4172], ["Ba", 0.0689, 0.564, 0.4925], ["Ba", 0.7701, 0.732, 0.9352], ["O", 0.7994, 0.1084, 0.4691], ["O", 0.626, 0.6234, 0.3616], ["O", 0.0476, 0.0979, 0.7129], ["O", 0.2919, 0.7187, 0.88]]}, "structure_after_r2scan": {"lattice_angstrom": [[10.88, 0.0, 0.0], [0.0, 10.88, 0.0], [0.0, 0.0, 38.946]], "sites_fractional": [["Si", 0.0045, 0.0295, 0.3475], ["Si", 0.2322, 0.219, 0.3508], ["Si", 0.0242, 0.5128, 0.3457], ["Si", 0.2308, 0.7331, 0.3504], ["Si", 0.5221, 0.0176, 0.3497], ["Si", 0.7312, 0.235, 0.3487], ["Si", 0.5127, 0.5276, 0.3481], ["Si", 0.735, 0.7248, 0.3503], ["Si", 0.1364, 0.3713, 0.3142], ["Si", 0.3746, 0.1187, 0.3152], ["Si", 0.119, 0.8772, 0.3168], ["Si", 0.3745, 0.6342, 0.3137], ["Si", 0.6191, 0.3767, 0.3153], ["Si", 0.8731, 0.1358, 0.312], ["Si", 0.6311, 0.8747, 0.316], ["Si", 0.8729, 0.6198, 0.3141], ["Si", 0.0038, 0.2554, 0.2786], ["Si", 0.2477, 0.9961, 0.28], ["Si", 0.9985, 0.7505, 0.2801], ["Si", 0.2548, 0.5013, 0.2791], ["Si", 0.4965, 0.2494, 0.2799], ["Si", 0.7515, 0.0001, 0.2793], ["Si", 0.5033, 0.7554, 0.2794], ["Si", 0.7477, 0.4962, 0.2793], ["Si", 0.125, 0.125, 0.2444], ["Si", 0.375, 0.375, 0.2444], ["Si", 0.125, 0.625, 0.2444], ["Si", 0.375, 0.875, 0.2444], ["Si", 0.625, 0.125, 0.2444], ["Si", 0.875, 0.375, 0.2444], ["Si", 0.625, 0.625, 0.2444], ["Si", 0.875, 0.875, 0.2444], ["Si", 0.0, 0.0, 0.2095], ["Si", 0.25, 0.25, 0.2095], ["Si", 0.0, 0.5, 0.2095], ["Si", 0.25, 0.75, 0.2095], ["Si", 0.5, 0.0, 0.2095], ["Si", 0.75, 0.25, 0.2095], ["Si", 0.5, 0.5, 0.2095], ["Si", 0.75, 0.75, 0.2095], ["Si", 0.125, 0.375, 0.1746], ["Si", 0.375, 0.125, 0.1746], ["Si", 0.125, 0.875, 0.1746], ["Si", 0.375, 0.625, 0.1746], ["Si", 0.625, 0.375, 0.1746], ["Si", 0.875, 0.125, 0.1746], ["Si", 0.625, 0.875, 0.1746], ["Si", 0.875, 0.625, 0.1746], ["Si", 0.0, 0.25, 0.1397], ["Si", 0.25, 0.0, 0.1397], ["Si", 0.0, 0.75, 0.1397], ["Si", 0.25, 0.5, 0.1397], ["Si", 0.5, 0.25, 0.1397], ["Si", 0.75, 0.0, 0.1397], ["Si", 0.5, 0.75, 0.1397], ["Si", 0.75, 0.5, 0.1397], ["Si", 0.125, 0.125, 0.1048], ["Si", 0.375, 0.375, 0.1048], ["Si", 0.125, 0.625, 0.1048], ["Si", 0.375, 0.875, 0.1048], ["Si", 0.625, 0.125, 0.1048], ["Si", 0.875, 0.375, 0.1048], ["Si", 0.625, 0.625, 0.1048], ["Si", 0.875, 0.875, 0.1048], ["Si", 0.0025, 0.0002, 0.0695], ["Si", 0.246, 0.2502, 0.0712], ["Si", 0.9986, 0.5032, 0.0699], ["Si", 0.2502, 0.7487, 0.0687], ["Si", 0.5003, 0.9998, 0.0701], ["Si", 0.7513, 0.248, 0.0698], ["Si", 0.5008, 0.5015, 0.069], ["Si", 0.7485, 0.7503, 0.0692], ["Si", 0.1247, 0.3772, 0.0365], ["Si", 0.3679, 0.1229, 0.0375], ["Si", 0.1255, 0.8758, 0.0333], ["Si", 0.3762, 0.6257, 0.0325], ["Si", 0.6265, 0.3722, 0.035], ["Si", 0.8814, 0.128, 0.0345], ["Si", 0.6265, 0.8795, 0.034], ["Si", 0.8725, 0.6246, 0.0339], ["Si", 0.9893, 0.2738, 1.0], ["Si", 0.2707, 0.9861, 0.999], ["Si", 0.9783, 0.7692, 0.9997], ["Si", 0.2666, 0.4736, 0.0004], ["Si", 0.4755, 0.2619, 0.0045], ["Si", 0.7713, 0.9903, 0.0002], ["Si", 0.4857, 0.7727, 0.9989], ["Si", 0.7693, 0.4755, 0.9998], ["O", 0.1899, 0.0779, 0.8], ["O", 0.8957, 0.5334, 0.5411], ["Ba", 0.7369, 0.1983, 0.7622], ["O", 0.2695, 0.7661, 0.3895], ["O", 0.0759, 0.48, 0.6116], ["Ba", 0.0305, 0.1992, 0.8437], ["O", 0.0298, 0.9764, 0.88], ["Ba", 0.4698, 0.1014, 0.6748], ["Ba", 0.8559, 0.1636, 0.6757], ["O", 0.2695, 0.0723, 0.636], ["O", 0.5298, 0.0546, 0.5667], ["O", 0.4495, 0.1908, 0.4659], ["O", 0.7573, 0.4368, 0.6282], ["O", 0.7697, 0.2856, 0.3863], ["Ba", 0.4589, 0.6856, 0.4293], ["O", 0.5584, 0.1783, 0.8043], ["O", 0.4845, 0.9724, 0.3877], ["O", 0.6286, 0.1255, 0.3588], ["O", 0.3789, 0.8811, 0.9914], ["Ba", 0.6909, 0.0875, 0.8532], ["Ba", 0.6846, 0.5952, 0.5907], ["O", 0.8784, 0.3731, 0.9896], ["Ba", 0.4291, 0.3092, 0.8408], ["O", 0.5887, 0.8329, 0.4624], ["O", 0.0463, 0.238, 0.963], ["Ba", 0.0331, 0.8182, 0.4135], ["Ba", 0.1649, 0.5413, 0.8379], ["O", 0.8049, 0.1513, 0.6076], ["Ba", 0.2497, 0.7226, 0.9432], ["Ba", 0.4066, 0.0152, 0.7769], ["O", 0.3803, 0.9304, 0.7152], ["Ba", 0.2175, 0.8875, 0.8446], ["Ba", 0.1687, 0.9322, 0.6857], ["O", 0.5081, 0.1965, 0.9688], ["O", 0.0501, 0.7587, 0.8116], ["Ba", 0.949, 0.9678, 0.4992], ["O", 0.9449, 0.413, 0.4594], ["Ba", 0.4419, 0.4016, 0.4981], ["O", 0.0901, 0.7101, 0.7042], ["O", 0.6086, 0.4178, 0.5459], ["Ba", 0.3094, 0.0478, 0.43], ["Ba", 0.7696, 0.3475, 0.499], ["Ba", 0.0182, 0.964, 0.7706], ["O", 0.4372, 0.8247, 0.8146], ["O", 0.4481, 0.4869, 0.3838], ["Ba", 0.524, 0.992, 0.9339], ["Ba", 0.7365, 0.6933, 0.4984], ["O", 0.2946, 0.5477, 0.4643], ["Ba", 0.967, 0.2024, 0.4236], ["Ba", 0.0226, 0.6698, 0.5804], ["O", 0.5355, 0.8922, 0.6365], ["O", 0.8705, 0.876, 0.9907], ["Ba", 0.3746, 0.9385, 0.5955], ["Ba", 0.2345, 0.3133, 0.6393], ["Ba", 0.2208, 0.4703, 0.4081], ["Ba", 0.6882, 0.2862, 0.9334], ["O", 0.1695, 0.3556, 0.8822], ["Ba", 0.0003, 0.454, 0.9227], ["Ba", 0.5909, 0.2627, 0.5962], ["Ba", 0.9965, 0.0204, 0.9397], ["Ba", 0.5938, 0.024, 0.5043], ["Ba", 0.7312, 0.9375, 0.5966], ["O", 0.7389, 0.044, 0.9625], ["Ba", 0.9604, 0.5427, 0.6682], ["O", 0.8283, 0.2783, 0.8821], ["O", 0.4635, 0.3263, 0.6513], ["Ba", 0.0245, 0.6109, 0.7627], ["O", 0.9288, 0.9974, 0.382], ["O", 0.1227, 0.625, 0.3572], ["O", 0.859, 0.0704, 0.8051], ["O", 0.6704, 0.876, 0.8905], ["Ba", 0.6351, 0.4308, 0.6866], ["O", 0.5061, 0.1921, 0.8929], ["Ba", 0.0708, 0.2988, 0.7434], ["O", 0.2457, 0.5434, 0.7711], ["O", 0.3742, 0.369, 0.9929], ["Ba", 0.8867, 0.8197, 0.8548], ["O", 0.7195, 0.5107, 0.9621], ["O", 0.5354, 0.6134, 0.7152], ["O", 0.9945, 0.4507, 0.3824], ["O", 0.2863, 0.2519, 0.3888], ["O", 0.9398, 0.7472, 0.4698], ["O", 0.8603, 0.7181, 0.6153], ["O", 0.1495, 0.4076, 0.6919], ["O", 0.2122, 0.501, 0.9626], ["Ba", 0.463, 0.6254, 0.7797], ["Ba", 0.5837, 0.8313, 0.6973], ["Ba", 0.5095, 0.7113, 0.8674], ["Ba", 0.2874, 0.2616, 0.9323], ["O", 0.1168, 0.1243, 0.3607], ["O", 0.7658, 0.8778, 0.5326], ["O", 0.7946, 0.7565, 0.3874], ["O", 0.0165, 0.7278, 0.9613], ["O", 0.8506, 0.3584, 0.7138], ["Ba", 0.9119, 0.3454, 0.5875], ["Ba", 0.2868, 0.584, 0.7054], ["Ba", 0.8005, 0.5172, 0.4136], ["O", 0.2336, 0.0263, 0.9603], ["O", 0.547, 0.512, 0.8336], ["O", 0.8713, 0.6091, 0.8862], ["O", 0.6716, 0.0829, 0.7087], ["O", 0.6225, 0.4612, 0.4572], ["O", 0.0935, 0.0103, 0.4484], ["Ba", 0.789, 0.4563, 0.8419], ["O", 0.9856, 0.4186, 0.8057], ["Ba", 0.5365, 0.2889, 0.4133], ["O", 0.5243, 0.7409, 0.9598], ["Ba", 0.709, 0.9586, 0.4171], ["Ba", 0.0606, 0.5621, 0.4915], ["Ba", 0.7607, 0.7239, 0.9371], ["O", 0.8, 0.1084, 0.4688], ["O", 0.6235, 0.6245, 0.3611], ["O", 0.0294, 0.0876, 0.7147], ["O", 0.2808, 0.7054, 0.8825]]}, "definitions": "The barrier for holes is the channel's valence edge less the insulator's, and that for electrons is the insulator's conduction edge less the channel's. By our own rule, the glass's valence edge passes over one filled level for every 20 anions, which in oxides usually puts it 0.2 to 0.7 eV under the highest, and with nitrogen can put it further. Its conduction edge passes over up to as many empty levels that are spread over fewer than ten atoms.", "notes_on_the_results": {"why_null": "Most of this design's stacks have no gap, so charge can cross their interfaces and pin the line-up. The mean barriers are left null, as are those of each stack with no gap."}, "run_times": ["r²SCAN and HSE06 on the channel's crystal in our DFT code (8 atoms): 26 s on 16 vCPUs (Intel Xeon).", "melt, quench and vibrations of the glass with PET-MAD, 6 runs (88 atoms): 935 to 1,506 s each on 4 vCPUs (AMD EPYC).", "r²SCAN relaxation of the glass in our DFT code, 6 runs (88 atoms): 201 to 2,735 s each on 16 vCPUs (AMD EPYC, Intel Xeon).", "levels of the glass in our DFT code, once with HSE06 and twice with dielectric-dependent PBE0, 6 runs (88 atoms): 299 to 526 s each on 16 vCPUs (AMD EPYC, Intel Xeon).", "melt and quench of the insulator on the channel with PET-MAD, 10 runs (202 atoms): 509 to 1,329 s each on 16 vCPUs (AMD EPYC, Intel Xeon).", "r²SCAN relaxation of the stack in our DFT code, 10 runs (202 atoms): 204 to 875 s each on 16 vCPUs (AMD EPYC, Intel Xeon)."]}